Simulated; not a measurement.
{"subject": "A step of wet etching: the Ge–N bond of Ge(OH)₃–NHGe(OH)₃, attacked in water by HF, with 3 further water molecules", "context": "The cluster is a free molecule that stands for one site of the oxidised surface of a nitride of Ge, with no lattice to hold it. The etchant is met in dilute HF. Clusters and etchants are crossed systematically, so this needn't be a workable etch, and one step's rate isn't a film's etch rate.", "cluster_smiles": "[OH][Ge]([OH])([OH])[NH:2][Ge:1]([OH])([OH])[OH]", "etchant_smiles": "[FH:3]", "numbered_atoms": "1 is the centre, 2 leaves it, and 3 or an atom like it attacks. Protons on N, O, S and halogens are free to move, so the names are of the starting forms.", "total_charge": 0, "method": {"search": "A learned potential (OrbMol-v2), with a correction for the solvent that we fitted to DFT, searched at random for the complexes, intermediates and saddles, with protons passing directly or by way of the other molecules. It kept only paths on which the named etchant breaks the named bond, though a water may bind the centre too, and which leave the cluster's other bonds whole. So an attack by another of the molecules, on another bond or on a capping group may be faster. Most of that search ran on a quicker network that we taught to copy the potential, which then refined the lowest. All structures are closed shells, so no path by way of radicals, or of the solid's own electrons and holes, was searched.", "structures_and_vibrations": "B3LYP-D4 in PySCF, in a C-PCM continuum of water with SMD's radii (but at least 2 Å for metals), then converged the lowest candidates, followed each saddle downhill to both its ends by relaxations in short steps, and gave the vibrations, by differences of its forces. Its basis is def2-SVP on H to F, and def2-TZVP on heavier atoms without the main groups' f functions, with diffuse functions on N, chalcogens and halogens. Every structure, vibration and energy here is from DFT or beyond. ", "energies": "Final energies are single points by PySCF, in the def2-TZVPD basis with density fitting, in SMD's continuum of water at 25 °C, with SMD18's radii for Br and I and at least 2 Å for each metal. Elements past Kr have def2's scalar-relativistic core potentials, and there is no other relativity, no spin–orbit coupling and no counterpoise correction. The second continuum is C-PCM, with 1.2 times the van der Waals radii (1.32 Å for H, and at least 2.4 Å for metals) and no surface tensions. The values in a vacuum are on the same structures. There most ions with two or more negative charges don't bind their last electrons, which only the basis holds in. CCSD(T) is a composite estimate of its basis limit in a vacuum, with ωB97M-V's solvation energy added: Hartree–Fock in quadruple zeta, MP2's correlation extrapolated from triple and quadruple zeta (both by PySCF), and Psi4's DLPNO-CCSD(T) less its local MP2 in triple zeta, with its normal cut-offs, but for a tight one on pairs and looser ones on triples. The bases are jun-cc-pV(n+d)Z for H, B to F and Al to Cl, cc-pwCVnZ for the d block, and aug-cc-pwCVnZ less its highest diffuse shell for the heavier p block, with core potentials from Cu on. The d block's outer cores and the heavier p block's d shells are correlated, and other cores are frozen. On 14 small reactions of ours, the local approximation was 0.014 eV (0.6% of their mean size) from canonical CCSD(T) on average, and at most 0.04 eV (3%), and bound every complex a little too weakly.", "charges_and_bond_orders": "Charges, Wiberg's bond orders (both in intrinsic atomic orbitals) and frontier levels are ωB97M-V's in SMD. Atoms are numbered by their lines in that point's own structure, and angles are in degrees.", "free_energies": "A free energy adds to each method's energy the zero-point and thermal terms of a rigid rotor and harmonic oscillator, with Grimme's free-rotor entropy for soft modes, at 1 mol/L. Each state is the lowest arrangement that was found for it, with no symmetry number or entropy of conformers, so values are for one bond. Changes of conformer and of hydrogen bonds, the moves of protons away from an intermediate's centre or within the reactants' and products' complexes, and a metal's uptake of water are all taken to be fast.", "barriers_and_rates": "The barrier is the largest rise in free energy along the path, from the separate reactants, their complex, or any intermediate that is reached before that rise's top. B3LYP-D4, with estimated thermal terms, judges which minima off the path are so reached. But where such a minimum seemed deep enough to raise the barrier, and its way in lay within about 30 kJ/mol of that top, ωB97M-V at 25 °C settles it for all methods. Every method's barrier is along the path that is lowest by ωB97M-V, which needn't be its own lowest. Rates are Eyring's, with no tunnelling or recrossing. The continuum is that of pure water at 25 °C at every temperature, which is a rough stand-in for a hot or concentrated bath, and its own entropy is counted in the energy. Bringing molecules together costs a gas's entropy here, so a barrier from the separate reactants probably grows too fast with temperature, by roughly 15 kJ/mol in 100 K, and these rates give no reliable activation energy."}, "known_errors": "These calculations missed their check against measurements, in every method. On 31 measured rates of molecules in water, ωB97M-V's barriers are 13 kJ/mol (17%) off on average, which is over a hundredfold in rate. It orders 49 of 53 clearly different pairs of molecules' rates rightly, but its differences are about as far off as the measured ones are large. Against 19 etch rates of Si, Ge and their compounds, each taken as one site's barrier, it's 27 kJ/mol (30%) off, and orders only 16 of 21 clear pairs rightly, so it doesn't predict selectivities. Its 22 activation energies are 30 kJ/mol (51%) too low on average. No molecule tested an oxidation, fluoride's attack on Si, or any bond of Si or Ge but Si–O, and nothing tested HfO₂, ZrO₂, a low-k film or any III–V compound but AlN. In our own tests, three new searches in place of the one, with an earlier and less thorough way of following them up, moved 102 barriers by 4 kJ/mol (6%) on average, 13 of them by over 10, and by at most 26. Converging and vibrating the structures again in a triple-zeta basis on every atom moved 21 smaller cases' barriers by 1.2 kJ/mol (1.4%) on average, and by at most 4. The forces leave out the grid's response. Adding it, on a finer grid, moved 34 structures' free energies by 0.3 kJ/mol on average (0.4% of a typical barrier), and by at most 3.", "separate_reactants": {"about": "The zero of every level is the cluster alone at 1 mol/L, and the etchant together with its waters at 1 mol/L, each in the continuum.", "cluster": {"centre": "Ge6", "centre's_charge": 1.75, "centre's_neighbours": [{"atoms": "Ge6–N5", "group": "NH(Ge), which leaves", "length_ang": 1.818, "bond_order": 0.82, "charge": -1.1, "hydrogen_bonds_accepted": 0}, {"atoms": "Ge6–O7", "group": "OH", "length_ang": 1.779, "bond_order": 0.77, "charge": -0.89, "hydrogen_bonds_accepted": 0, "angle_from_the_leaving_atom": 110}, {"atoms": "Ge6–O8", "group": "OH", "length_ang": 1.785, "bond_order": 0.76, "charge": -0.88, "hydrogen_bonds_accepted": 0, "angle_from_the_leaving_atom": 115}, {"atoms": "Ge6–O9", "group": "OH", "length_ang": 1.782, "bond_order": 0.76, "charge": -0.88, "hydrogen_bonds_accepted": 0, "angle_from_the_leaving_atom": 108}], "highest_filled_eV": -10.398, "lowest_empty_eV": 0.372}, "etchant_with_its_waters": {"molecules": "HF + 3 H₂O", "highest_filled_eV": -11.694}}, "mechanism": "associative: the centre takes a new group, and the bond breaks afterwards", "lowest_path_found": [{"point": "the reactants' complex", "molecules": "Ge₂H₈NO₆⁺ + F⁻ + 3 H₂O", "free_energy_at_25_C_kJ_per_mol": {"ωB97M-V": 20.3, "PBE0-D3(BJ)": 8.8, "r²SCAN-D4": 2.9, "LC-ωPBE-D3(BJ)": 19.6, "ωB97M-V in C-PCM": 36.7}, "energy_without_thermal_terms_by_ωB97M-V_kJ_per_mol": -52.2, "centre": "Ge6", "centre's_charge": 1.76, "centre's_neighbours": [{"atoms": "Ge6–N5", "group": "NH₂(Ge), which leaves", "length_ang": 1.964, "bond_order": 0.56, "charge": -0.9, "hydrogen_bonds_accepted": 0}, {"atoms": "Ge6–O7", "group": "OH", "length_ang": 1.762, "bond_order": 0.8, "charge": -0.86, "hydrogen_bonds_accepted": 1, "angle_from_the_leaving_atom": 107}, {"atoms": "Ge6–O8", "group": "OH", "length_ang": 1.75, "bond_order": 0.86, "charge": -0.87, "hydrogen_bonds_accepted": 0, "angle_from_the_leaving_atom": 107}, {"atoms": "Ge6–O9", "group": "OH", "length_ang": 1.751, "bond_order": 0.86, "charge": -0.87, "hydrogen_bonds_accepted": 0, "angle_from_the_leaving_atom": 105}], "imaginary_modes_counted_as_real_per_cm": ["9i"]}, {"point": "saddle 1", "what": "Between the two ends of its descents, Ge6–F10 forms and H21 moves from F10 to O12.", "unstable_mode_per_cm": "107i", "that_mode_mostly_changes": ["Ge6–F10", "F10–H21", "O12–H21"], "free_energy_at_25_C_kJ_per_mol": {"ωB97M-V": 25.3, "PBE0-D3(BJ)": 24.6, "r²SCAN-D4": 14.2, "LC-ωPBE-D3(BJ)": 29.6, "ωB97M-V in C-PCM": 26.9}, "energy_without_thermal_terms_by_ωB97M-V_kJ_per_mol": -44.3, "centre": "Ge6", "centre's_charge": 1.71, "centre's_neighbours": [{"atoms": "Ge6–N5", "group": "NH(Ge), which leaves", "length_ang": 1.822, "bond_order": 0.82, "charge": -1.09, "hydrogen_bonds_accepted": 0}, {"atoms": "Ge6–O7", "group": "OH", "length_ang": 1.781, "bond_order": 0.77, "charge": -0.87, "hydrogen_bonds_accepted": 0, "angle_from_the_leaving_atom": 116}, {"atoms": "Ge6–O8", "group": "OH", "length_ang": 1.803, "bond_order": 0.71, "charge": -0.84, "hydrogen_bonds_accepted": 1, "angle_from_the_leaving_atom": 120}, {"atoms": "Ge6–O9", "group": "OH", "length_ang": 1.804, "bond_order": 0.71, "charge": -0.86, "hydrogen_bonds_accepted": 1, "angle_from_the_leaving_atom": 99}, {"atoms": "Ge6–F10", "group": "F", "length_ang": 2.496, "bond_order": 0.13, "charge": -0.65, "hydrogen_bonds_accepted": 1, "angle_from_the_leaving_atom": 81}], "other_changing_bonds": [{"atoms": "F10–H21", "length_ang": 1.23, "bond_order": 0.33}, {"atoms": "O12–H21", "length_ang": 1.133, "bond_order": 0.5}]}, {"point": "intermediate 1", "what": "an adduct", "molecules": "Ge₂H₇NO₆F⁻ + H₃O⁺ + 2 H₂O", "free_energy_at_25_C_kJ_per_mol": {"ωB97M-V": 15.7, "PBE0-D3(BJ)": 18.5, "r²SCAN-D4": 4.1, "LC-ωPBE-D3(BJ)": 21.3, "ωB97M-V in C-PCM": 18.9}, "energy_without_thermal_terms_by_ωB97M-V_kJ_per_mol": -59.3, "centre": "Ge6", "centre's_charge": 1.71, "centre's_neighbours": [{"atoms": "Ge6–N5", "group": "NH(Ge), which leaves", "length_ang": 1.841, "bond_order": 0.76, "charge": -1.09, "hydrogen_bonds_accepted": 0}, {"atoms": "Ge6–O7", "group": "OH", "length_ang": 1.824, "bond_order": 0.68, "charge": -0.86, "hydrogen_bonds_accepted": 1, "angle_from_the_leaving_atom": 124}, {"atoms": "Ge6–O8", "group": "OH", "length_ang": 1.802, "bond_order": 0.73, "charge": -0.89, "hydrogen_bonds_accepted": 0, "angle_from_the_leaving_atom": 121}, {"atoms": "Ge6–O9", "group": "OH", "length_ang": 1.9, "bond_order": 0.55, "charge": -0.85, "hydrogen_bonds_accepted": 1, "angle_from_the_leaving_atom": 90}, {"atoms": "Ge6–F10", "group": "F", "length_ang": 1.916, "bond_order": 0.43, "charge": -0.66, "hydrogen_bonds_accepted": 0, "angle_from_the_leaving_atom": 87}]}, {"point": "saddle 2", "what": "Between the two ends of its descents, H27 moves from O13 to N5.", "unstable_mode_per_cm": "619i", "that_mode_mostly_changes": ["N5–H27", "O13–H27"], "free_energy_at_25_C_kJ_per_mol": {"ωB97M-V": 23.6, "PBE0-D3(BJ)": 18.5, "r²SCAN-D4": 5.5, "LC-ωPBE-D3(BJ)": 25.9, "ωB97M-V in C-PCM": 29.0}, "energy_without_thermal_terms_by_ωB97M-V_kJ_per_mol": -41.8, "centre": "Ge6", "centre's_charge": 1.72, "centre's_neighbours": [{"atoms": "Ge6–N5", "group": "NH(Ge), which leaves", "length_ang": 1.907, "bond_order": 0.66, "charge": -1.01, "hydrogen_bonds_accepted": 1}, {"atoms": "Ge6–O7", "group": "OH", "length_ang": 1.869, "bond_order": 0.59, "charge": -0.88, "hydrogen_bonds_accepted": 1, "angle_from_the_leaving_atom": 91}, {"atoms": "Ge6–O8", "group": "OH", "length_ang": 1.819, "bond_order": 0.69, "charge": -0.84, "hydrogen_bonds_accepted": 1, "angle_from_the_leaving_atom": 118}, {"atoms": "Ge6–O9", "group": "OH", "length_ang": 1.805, "bond_order": 0.74, "charge": -0.88, "hydrogen_bonds_accepted": 0, "angle_from_the_leaving_atom": 121}, {"atoms": "Ge6–F10", "group": "F", "length_ang": 1.894, "bond_order": 0.46, "charge": -0.66, "hydrogen_bonds_accepted": 0, "angle_from_the_leaving_atom": 88}], "other_changing_bonds": [{"atoms": "N5–H27", "length_ang": 1.384, "bond_order": 0.35}, {"atoms": "O13–H27", "length_ang": 1.149, "bond_order": 0.49}]}, {"point": "intermediate 2", "what": "an adduct", "molecules": "Ge₂H₈NO₆F + 3 H₂O", "free_energy_at_25_C_kJ_per_mol": {"ωB97M-V": -20.2, "PBE0-D3(BJ)": -19.6, "r²SCAN-D4": -30.5, "LC-ωPBE-D3(BJ)": -14.6, "ωB97M-V in C-PCM": -23.1}, "energy_without_thermal_terms_by_ωB97M-V_kJ_per_mol": -96.4, "centre": "Ge6", "centre's_charge": 1.75, "centre's_neighbours": [{"atoms": "Ge6–N5", "group": "NH₂(Ge), which leaves", "length_ang": 2.044, "bond_order": 0.47, "charge": -0.89, "hydrogen_bonds_accepted": 0}, {"atoms": "Ge6–O7", "group": "OH", "length_ang": 1.804, "bond_order": 0.71, "charge": -0.84, "hydrogen_bonds_accepted": 1, "angle_from_the_leaving_atom": 88}, {"atoms": "Ge6–O8", "group": "OH", "length_ang": 1.806, "bond_order": 0.71, "charge": -0.85, "hydrogen_bonds_accepted": 1, "angle_from_the_leaving_atom": 88}, {"atoms": "Ge6–O9", "group": "OH", "length_ang": 1.799, "bond_order": 0.72, "charge": -0.84, "hydrogen_bonds_accepted": 1, "angle_from_the_leaving_atom": 89}, {"atoms": "Ge6–F10", "group": "F", "length_ang": 1.852, "bond_order": 0.51, "charge": -0.64, "hydrogen_bonds_accepted": 0, "angle_from_the_leaving_atom": 179}]}, {"point": "saddle 3", "what": "Between the two ends of its descents, Ge6–N5 breaks.", "unstable_mode_per_cm": "64i", "that_mode_mostly_changes": ["N5–Ge6"], "free_energy_at_25_C_kJ_per_mol": {"ωB97M-V": 1.0, "PBE0-D3(BJ)": 1.6, "r²SCAN-D4": -8.8, "LC-ωPBE-D3(BJ)": 8.9, "ωB97M-V in C-PCM": -2.8}, "energy_without_thermal_terms_by_ωB97M-V_kJ_per_mol": -71.4, "centre": "Ge6", "centre's_charge": 1.82, "centre's_neighbours": [{"atoms": "Ge6–N5", "group": "NH₂(Ge), which leaves", "length_ang": 3.063, "bond_order": 0.06, "charge": -0.97, "hydrogen_bonds_accepted": 0}, {"atoms": "Ge6–O7", "group": "OH", "length_ang": 1.768, "bond_order": 0.79, "charge": -0.86, "hydrogen_bonds_accepted": 0, "angle_from_the_leaving_atom": 72}, {"atoms": "Ge6–O8", "group": "OH", "length_ang": 1.761, "bond_order": 0.81, "charge": -0.87, "hydrogen_bonds_accepted": 0, "angle_from_the_leaving_atom": 78}, {"atoms": "Ge6–O9", "group": "OH", "length_ang": 1.762, "bond_order": 0.79, "charge": -0.85, "hydrogen_bonds_accepted": 1, "angle_from_the_leaving_atom": 86}, {"atoms": "Ge6–F10", "group": "F", "length_ang": 1.769, "bond_order": 0.61, "charge": -0.59, "hydrogen_bonds_accepted": 0, "angle_from_the_leaving_atom": 170}]}, {"point": "the products' complex", "molecules": "GeH₅NO₃ + GeH₃O₃F + 3 H₂O", "free_energy_at_25_C_kJ_per_mol": {"ωB97M-V": -7.7, "PBE0-D3(BJ)": -14.2, "r²SCAN-D4": -21.0, "LC-ωPBE-D3(BJ)": -2.9, "ωB97M-V in C-PCM": -4.1}, "energy_without_thermal_terms_by_ωB97M-V_kJ_per_mol": -81.5, "centre": "Ge6", "centre's_charge": 1.83, "centre's_neighbours": [{"atoms": "Ge6–N5", "group": "NH₂(Ge), which leaves", "length_ang": 3.76, "bond_order": 0, "charge": -0.95, "hydrogen_bonds_accepted": 1}, {"atoms": "Ge6–O7", "group": "OH", "length_ang": 1.769, "bond_order": 0.78, "charge": -0.86, "hydrogen_bonds_accepted": 1}, {"atoms": "Ge6–O8", "group": "OH", "length_ang": 1.763, "bond_order": 0.79, "charge": -0.86, "hydrogen_bonds_accepted": 1}, {"atoms": "Ge6–O9", "group": "OH", "length_ang": 1.753, "bond_order": 0.83, "charge": -0.88, "hydrogen_bonds_accepted": 0}, {"atoms": "Ge6–F10", "group": "F", "length_ang": 1.759, "bond_order": 0.63, "charge": -0.57, "hydrogen_bonds_accepted": 0}]}], "barrier": {"at_25_C_kJ_per_mol": {"ωB97M-V": 25.3, "PBE0-D3(BJ)": 24.6, "r²SCAN-D4": 21.7, "LC-ωPBE-D3(BJ)": 29.6, "ωB97M-V in C-PCM": 36.7}, "range_over_the_methods_kJ_per_mol": 15.0, "that_range_as_percent_of_ωB97M-V's_barrier": 59, "by_ωB97M-V_it_runs": "from the separate reactants to saddle 1", "its_parts_by_ωB97M-V_kJ_per_mol": {"energy_in_a_vacuum": -66.1, "the_continuum": 21.8, "zero_point_energy": 10.6, "thermal_enthalpy": -4.8, "minus_T_times_entropy": 63.7}, "the_same_rise_by_the_structures'_B3LYP-D4_kJ_per_mol": 21.9}, "rates": [{"celsius": 25, "barrier_by_ωB97M-V_kJ_per_mol": 25.3, "log10_of_the_rate_per_second_with_1_mol_per_L_of_etchant": {"ωB97M-V": 8.4, "PBE0-D3(BJ)": 8.5, "r²SCAN-D4": 9.0, "LC-ωPBE-D3(BJ)": 7.6, "ωB97M-V in C-PCM": 6.4}, "log10_of_the_dilute_rate_constant_from_the_separate_reactants_by_ωB97M-V_L_per_mol_s": 8.4}, {"celsius": 80, "barrier_by_ωB97M-V_kJ_per_mol": 37.3, "log10_of_the_rate_per_second_with_1_mol_per_L_of_etchant": {"ωB97M-V": 7.4, "PBE0-D3(BJ)": 7.5, "r²SCAN-D4": 9.0, "LC-ωPBE-D3(BJ)": 6.7, "ωB97M-V in C-PCM": 5.8}}], "another_path": {"mechanism": "associative: the centre takes a new group, and the bond breaks afterwards", "points": ["the reactants' complex", {"point": "saddle 4", "what": "Between the two ends of its descents, Ge6–F10 forms.", "unstable_mode_per_cm": "83i", "that_mode_mostly_changes": ["Ge6–F10"], "free_energy_at_25_C_kJ_per_mol": {"ωB97M-V": 35.6, "PBE0-D3(BJ)": 31.8, "r²SCAN-D4": 23.4, "LC-ωPBE-D3(BJ)": 39.2, "ωB97M-V in C-PCM": 43.0}, "energy_without_thermal_terms_by_ωB97M-V_kJ_per_mol": -40.8, "centre": "Ge6", "centre's_charge": 1.75, "centre's_neighbours": [{"atoms": "Ge6–N5", "group": "NH₂(Ge), which leaves", "length_ang": 1.943, "bond_order": 0.59, "charge": -0.91, "hydrogen_bonds_accepted": 0}, {"atoms": "Ge6–O7", "group": "OH", "length_ang": 1.781, "bond_order": 0.76, "charge": -0.83, "hydrogen_bonds_accepted": 1, "angle_from_the_leaving_atom": 110}, {"atoms": "Ge6–O8", "group": "OH", "length_ang": 1.765, "bond_order": 0.82, "charge": -0.86, "hydrogen_bonds_accepted": 0, "angle_from_the_leaving_atom": 110}, {"atoms": "Ge6–O9", "group": "OH", "length_ang": 1.762, "bond_order": 0.82, "charge": -0.88, "hydrogen_bonds_accepted": 0, "angle_from_the_leaving_atom": 106}, {"atoms": "Ge6–F10", "group": "F", "length_ang": 2.582, "bond_order": 0.11, "charge": -0.72, "hydrogen_bonds_accepted": 1, "angle_from_the_leaving_atom": 82}]}, "intermediate 2", "saddle 3", "the products' complex"], "barrier_at_25_C_kJ_per_mol": {"ωB97M-V": 35.6, "PBE0-D3(BJ)": 31.8, "r²SCAN-D4": 23.4, "LC-ωPBE-D3(BJ)": 39.2, "ωB97M-V in C-PCM": 43.0}}, "other_minima": [{"point": "intermediate 3", "what": "an adduct", "molecules": "Ge₂H₈NO₆F + 3 H₂O", "free_energy_at_25_C_kJ_per_mol": {"ωB97M-V": 0.5, "PBE0-D3(BJ)": 5.0, "r²SCAN-D4": -6.1, "LC-ωPBE-D3(BJ)": 8.5, "ωB97M-V in C-PCM": -0.3}, "energy_without_thermal_terms_by_ωB97M-V_kJ_per_mol": -74.5, "centre": "Ge6", "centre's_charge": 1.74, "centre's_neighbours": [{"atoms": "Ge6–N5", "group": "NH(Ge), which leaves", "length_ang": 1.826, "bond_order": 0.81, "charge": -1.1, "hydrogen_bonds_accepted": 0}, {"atoms": "Ge6–O7", "group": "OH", "length_ang": 1.79, "bond_order": 0.76, "charge": -0.87, "hydrogen_bonds_accepted": 0, "angle_from_the_leaving_atom": 121}, {"atoms": "Ge6–O8", "group": "OH", "length_ang": 1.802, "bond_order": 0.71, "charge": -0.84, "hydrogen_bonds_accepted": 1, "angle_from_the_leaving_atom": 121}, {"atoms": "Ge6–O9", "group": "OH₂", "length_ang": 2.068, "bond_order": 0.36, "charge": -0.7, "hydrogen_bonds_accepted": 0, "angle_from_the_leaving_atom": 91}, {"atoms": "Ge6–F10", "group": "F", "length_ang": 1.852, "bond_order": 0.49, "charge": -0.61, "hydrogen_bonds_accepted": 1, "angle_from_the_leaving_atom": 94}]}], "ways_into_side_wells": [{"from": "intermediate 1", "to": "intermediate 3", "point": "saddle 5", "what": "Between the two ends of its descents, H20 moves from O12 to O9.", "unstable_mode_per_cm": "565i", "that_mode_mostly_changes": ["O9–H20", "O12–H20"], "free_energy_at_25_C_kJ_per_mol": {"ωB97M-V": 10.0, "PBE0-D3(BJ)": 11.8, "r²SCAN-D4": -2.6, "LC-ωPBE-D3(BJ)": 14.4, "ωB97M-V in C-PCM": 11.7}, "energy_without_thermal_terms_by_ωB97M-V_kJ_per_mol": -57.2, "note": "By ωB97M-V, with the thermal terms, it lies under a neighbouring minimum, and so is no barrier from that side.", "centre": "Ge6", "centre's_charge": 1.72, "centre's_neighbours": [{"atoms": "Ge6–N5", "group": "NH(Ge), which leaves", "length_ang": 1.837, "bond_order": 0.77, "charge": -1.08, "hydrogen_bonds_accepted": 0}, {"atoms": "Ge6–O7", "group": "OH", "length_ang": 1.82, "bond_order": 0.69, "charge": -0.85, "hydrogen_bonds_accepted": 1, "angle_from_the_leaving_atom": 124}, {"atoms": "Ge6–O8", "group": "OH", "length_ang": 1.798, "bond_order": 0.74, "charge": -0.88, "hydrogen_bonds_accepted": 0, "angle_from_the_leaving_atom": 120}, {"atoms": "Ge6–O9", "group": "OH", "length_ang": 1.958, "bond_order": 0.48, "charge": -0.79, "hydrogen_bonds_accepted": 1, "angle_from_the_leaving_atom": 88}, {"atoms": "Ge6–F10", "group": "F", "length_ang": 1.872, "bond_order": 0.46, "charge": -0.65, "hydrogen_bonds_accepted": 0, "angle_from_the_leaving_atom": 90}], "other_changing_bonds": [{"atoms": "O9–H20", "length_ang": 1.262, "bond_order": 0.38}, {"atoms": "O12–H20", "length_ang": 1.167, "bond_order": 0.46}], "other_imaginary_modes_counted_as_real_per_cm": ["39i"]}], "net_reaction": {"about": "That bond's reaction with the neutral reagent, between separate molecules in the continuum with no explicit water, each at 1 mol/L but for water, which is pure. Against eight measured equilibria, ωB97M-V's net reactions are 28 kJ/mol (109%) too favourable for the four in which HF replaces a borate's OH, and 6 (47%) off on average for the rest. Against the NBS tables (Wagman et al., J. Phys. Chem. Ref. Data 11, Suppl. 2, 1982), ωB97M-V in SMD hydrates a lone HF 14 kJ/mol (43%) too weakly, and a water 4 kJ/mol (16%) too strongly, which by itself makes the side with HF too high.", "smiles": "F + [OH][Ge]([OH])([OH])[NH][Ge]([OH])([OH])[OH] >> [NH2][Ge]([OH])([OH])[OH] + [OH][Ge]([OH])([OH])[F]", "free_energy_at_25_C_kJ_per_mol": {"ωB97M-V": -44.5, "PBE0-D3(BJ)": -40.9, "r²SCAN-D4": -48.9, "LC-ωPBE-D3(BJ)": -41.1, "CCSD(T)": -39.2, "ωB97M-V in C-PCM": -42.0}, "energy_without_thermal_terms_by_ωB97M-V_kJ_per_mol": -29.2}, "other_saddles_or_held_points": {"about": "These are the structures' own B3LYP-D4 energies, with no thermal terms, above the reactants' complex. None is on the paths above.", "list": [{"between": ["intermediate 2", "an adduct"], "is_a_saddle": true, "energy_kJ_per_mol": 16.7, "changing_bonds_ang": ["Ge–O 2.71"]}, {"between": ["the products' complex", "an adduct"], "is_a_saddle": true, "energy_kJ_per_mol": 22.4, "changing_bonds_ang": ["N–Ge 2.84"]}, {"between": ["intermediate 3", "intermediate 2"], "is_a_saddle": true, "energy_kJ_per_mol": 33.5, "changing_bonds_ang": ["N–H 1.67", "O–H 1.55", "O–H 1.25", "O–H 1.02", "O–H 1.18", "O–H 1.03"]}, {"between": ["the reactants' complex", "intermediate 3"], "is_a_saddle": true, "energy_kJ_per_mol": 50.9, "changing_bonds_ang": ["Ge–F 2.34", "F–H 1.19", "O–H 1.16"]}]}, "starts_in_the_search": 10092, "series": ["M(OH)₃–NHM(OH)₃, in which what changes is the element M", "Ge(OH)₃–NHGe(OH)₃ with each etchant"], "structures_ang": {"the separate cluster": ["O 1.859 0.917 -0.217", "Ge 1.370 -0.513 0.744", "O 1.981 -0.471 2.413", "O 2.193 -1.984 0.176", "N -0.439 -0.484 0.628", "Ge -1.509 0.432 -0.521", "O -0.510 1.445 -1.589", "O -2.588 -0.574 -1.525", "O -2.645 1.405 0.446", "H 2.781 0.889 -0.519", "H 1.577 0.241 2.935", "H 1.927 -2.224 -0.727", "H -0.925 -1.120 1.261", "H 0.423 1.443 -1.276", "H -2.097 -1.132 -2.151", "H -3.398 1.728 -0.077"], "the reactants' complex": ["O 1.609 -2.071 -0.502", "Ge 1.192 -1.412 1.061", "O 1.283 -2.679 2.287", "O 2.148 -0.097 1.717", "N -0.665 -0.813 1.015", "Ge -1.405 0.283 -0.437", "O -0.047 1.110 -1.196", "O -2.323 -0.795 -1.463", "O -2.504 1.400 0.345", "F 1.357 -0.521 -2.490", "O -1.055 2.742 2.166", "O 1.321 2.296 0.821", "O -0.760 -1.756 -3.392", "H 1.532 -1.433 -1.286", "H 0.971 -3.541 1.965", "H 1.894 0.807 1.380", "H -0.833 -0.300 1.894", "H 0.543 0.485 -1.747", "H -1.772 -1.170 -2.216", "H -2.033 1.927 1.054", "H -1.256 -1.655 1.076", "H -0.155 2.646 1.775", "H -1.016 2.268 3.011", "H 1.961 2.989 0.603", "H 0.917 2.000 -0.032", "H 0.088 -1.296 -3.143", "H -0.992 -1.414 -4.268"], "saddle 1": ["O 0.884 2.434 1.733", "Ge 0.438 1.986 0.070", "O 0.861 3.279 -1.076", "O -1.338 1.992 -0.139", "N 1.209 0.383 -0.331", "Ge 1.548 -0.950 0.864", "O 2.867 -2.072 0.447", "O 0.176 -1.765 1.704", "O 2.211 0.034 2.224", "F 0.544 -2.299 -0.981", "O -1.725 0.807 -2.650", "O -1.640 -1.481 -1.359", "O -2.130 -0.401 1.026", "H 1.398 1.695 2.135", "H 1.818 3.429 -1.125", "H -1.728 1.223 0.344", "H 0.951 0.034 -1.255", "H 2.567 -2.648 -0.277", "H -0.098 -2.543 1.190", "H 2.189 -0.429 3.075", "H -0.589 -1.874 -1.205", "H -0.954 1.020 -3.199", "H -1.629 1.368 -1.845", "H -1.942 -1.138 -0.467", "H -1.617 -0.660 -1.946", "H -1.362 -0.833 1.472", "H -2.910 -0.591 1.570"], "intermediate 1": ["O -0.333 -2.562 2.302", "Ge -0.833 -1.389 1.057", "O -2.339 -1.974 0.281", "O -1.336 0.141 1.846", "N 0.408 -1.078 -0.211", "Ge 1.944 -0.093 0.029", "O 1.972 1.568 0.782", "O 3.561 -0.780 -0.374", "O 1.723 0.650 -1.705", "F 2.036 -0.825 1.798", "O -2.402 -0.294 -2.061", "O -0.606 1.620 -1.880", "O -0.617 2.450 0.529", "H 0.606 -2.399 2.511", "H -2.275 -2.895 -0.023", "H -1.927 0.019 2.607", "H -0.005 -0.977 -1.137", "H 2.148 1.485 1.733", "H 3.926 -1.233 0.402", "H 0.364 1.217 -1.892", "H 2.414 1.286 -1.942", "H -2.491 -0.879 -1.277", "H -3.288 0.071 -2.212", "H -0.695 2.001 -0.919", "H -1.280 0.867 -1.954", "H -1.024 1.710 1.038", "H 0.350 2.294 0.669"], "saddle 2": ["O 2.653 0.708 1.604", "Ge 1.477 -0.603 1.436", "O 1.551 -1.339 3.056", "O 1.954 -1.725 0.150", "N -0.227 0.057 1.028", "Ge -1.614 -1.074 0.370", "O -0.460 -1.778 -0.920", "O -2.718 -0.423 -0.921", "O -1.919 -2.697 1.101", "F -2.766 -0.296 1.656", "O -1.350 1.190 -2.624", "O 2.776 1.946 -0.890", "O 0.115 1.957 -0.611", "H 2.778 1.183 0.750", "H 0.915 -2.066 3.156", "H 1.132 -1.904 -0.389", "H -0.592 0.531 1.861", "H -0.832 -2.561 -1.352", "H -3.466 0.039 -0.509", "H -2.550 -2.611 1.834", "H 3.211 2.808 -0.995", "H -1.932 1.883 -2.974", "H -0.399 1.725 -1.454", "H -1.935 0.599 -2.083", "H 3.154 1.381 -1.583", "H 1.090 1.982 -0.822", "H -0.045 1.088 0.123"], "intermediate 2": ["O -2.636 -0.178 -2.659", "Ge -0.925 -0.276 -2.195", "O -0.077 0.803 -3.306", "O -0.381 -1.942 -2.311", "N -0.705 0.403 -0.425", "Ge 0.946 1.490 0.096", "O 0.127 1.849 1.663", "O 0.624 2.545 -1.333", "O 1.950 0.012 -0.104", "F 2.420 2.501 0.579", "O -1.074 -1.841 1.445", "O 1.043 -2.578 -0.150", "O -0.379 -0.182 3.465", "H -3.172 -0.884 -2.260", "H 0.271 1.574 -2.794", "H 0.183 -2.229 -1.531", "H -1.509 1.018 -0.245", "H 0.650 2.495 2.166", "H 1.308 3.229 -1.420", "H 2.883 0.196 0.094", "H -0.819 -0.392 0.237", "H -0.866 -1.335 2.273", "H -1.951 -2.231 1.574", "H 1.484 -1.699 -0.096", "H 0.305 -2.491 0.495", "H -0.161 0.560 2.852", "H 0.462 -0.415 3.888"], "saddle 3": ["O 0.951 -0.667 1.656", "Ge -0.819 -0.694 1.449", "O -1.339 -1.344 3.030", "O -1.512 0.913 1.130", "N -1.250 -1.722 -0.006", "Ge 1.125 -1.409 -1.915", "O -0.115 -2.359 -2.746", "O 1.893 -2.131 -0.504", "O 0.849 0.326 -1.791", "F 2.421 -1.523 -3.113", "O -1.639 1.202 -1.594", "O 1.986 1.506 0.393", "O 0.142 2.906 1.845", "H 1.372 0.160 1.303", "H -2.284 -1.568 3.041", "H -0.951 1.670 1.461", "H -1.270 -2.718 0.228", "H -0.891 -2.438 -2.165", "H 1.614 -1.685 0.335", "H -0.114 0.617 -1.767", "H -1.692 1.204 -0.607", "H -1.698 2.132 -1.860", "H 1.662 1.159 -0.475", "H 0.887 2.561 1.299", "H 2.945 1.612 0.307", "H -2.170 -1.467 -0.376", "H -0.101 3.754 1.441"], "the products' complex": ["O -2.759 -0.734 2.578", "Ge -1.495 -0.112 1.489", "O -0.966 1.462 2.105", "O -0.241 -1.368 1.676", "N -1.967 0.033 -0.290", "Ge 1.562 -0.665 -1.382", "O 1.955 -0.331 0.311", "O 0.168 0.248 -1.957", "O 1.533 -2.394 -1.668", "F 2.882 -0.095 -2.395", "O -0.422 -3.440 -0.152", "O 0.528 2.973 -1.613", "O 1.335 2.228 0.850", "H -3.614 -0.293 2.449", "H -0.139 1.787 1.663", "H 0.620 -1.052 1.311", "H -2.481 -0.793 -0.609", "H 1.814 0.632 0.538", "H -0.629 0.158 -1.330", "H 0.822 -2.843 -1.125", "H -0.194 -4.284 0.266", "H -0.425 -2.779 0.580", "H 0.404 2.032 -1.880", "H 1.111 2.627 -0.032", "H 1.204 3.321 -2.214", "H -2.563 0.850 -0.451", "H 1.956 2.834 1.281"], "saddle 4": ["O 2.252 -0.319 0.853", "Ge 1.168 -1.683 0.636", "O 1.446 -2.720 -0.741", "O 1.254 -2.684 2.093", "N -0.651 -1.013 0.518", "Ge -1.407 -0.187 -1.070", "O -0.119 0.229 -2.227", "O -2.807 -1.105 -1.629", "O -2.117 1.329 -0.520", "F -0.558 -2.369 -2.158", "O -0.659 0.877 2.580", "O 1.780 1.667 -0.900", "O -0.143 2.799 0.670", "H 2.132 0.409 0.184", "H 0.650 -2.651 -1.385", "H 1.341 -2.157 2.905", "H -0.750 -0.319 1.310", "H 0.168 -0.622 -2.619", "H -2.435 -1.923 -2.018", "H -1.452 1.937 -0.107", "H -1.269 -1.802 0.757", "H -0.467 1.662 2.016", "H -1.531 1.051 2.965", "H 2.495 2.073 -1.413", "H 1.191 1.204 -1.544", "H -0.150 3.766 0.726", "H 0.638 2.553 0.118"], "intermediate 3": ["O 0.482 1.901 1.958", "Ge 0.534 2.135 0.180", "O 1.545 3.549 -0.228", "O -1.050 2.711 -0.359", "N 1.062 0.586 -0.615", "Ge 1.503 -1.015 0.144", "O 3.043 -1.828 -0.267", "O 0.313 -1.942 1.129", "O 0.766 -2.022 -1.505", "F 2.168 -0.247 1.692", "O -2.617 0.456 -0.235", "O -1.620 -1.247 -2.120", "O -1.548 -0.144 2.169", "H 1.163 1.243 2.208", "H 2.489 3.379 -0.080", "H -1.705 1.968 -0.362", "H 0.782 0.523 -1.594", "H 3.736 -1.567 0.361", "H -0.152 -2.613 0.604", "H 1.327 -1.969 -2.297", "H -0.175 -1.734 -1.776", "H -3.582 0.531 -0.190", "H -2.317 0.198 0.681", "H -2.011 -0.657 -1.423", "H -2.242 -1.985 -2.214", "H -0.926 -0.850 1.878", "H -0.967 0.639 2.260"], "saddle 5": ["O -0.505 -2.720 2.296", "Ge -0.839 -1.412 1.131", "O -2.292 -1.913 0.212", "O -1.180 0.094 2.046", "N 0.402 -1.116 -0.137", "Ge 1.967 -0.177 0.078", "O 2.068 1.515 0.740", "O 3.540 -0.933 -0.350", "O 1.692 0.578 -1.707", "F 2.111 -0.848 1.820", "O -2.343 -0.341 -2.123", "O -0.513 1.582 -1.864", "O -0.551 2.414 0.630", "H 0.347 -2.585 2.744", "H -3.100 -1.953 0.749", "H -1.742 -0.043 2.827", "H -0.012 -1.037 -1.066", "H 2.293 1.474 1.684", "H 3.755 -0.779 -1.283", "H 0.552 1.106 -1.837", "H 2.365 1.229 -1.961", "H -2.440 -0.889 -1.311", "H -3.225 0.021 -2.297", "H -0.635 1.944 -0.927", "H -1.198 0.856 -1.972", "H -0.935 1.680 1.159", "H 0.419 2.254 0.719"]}, "run_times": ["search by a learned potential (OrbMol-v2) plus a model of solvation (27 atoms): 627 s on 32 vCPUs (Intel Xeon).", "convergence of saddles, with the descents to their ends, by B3LYP-D4 in C-PCM water, in PySCF, 9 runs (27 atoms): 516 to 926 s each on 16 vCPUs (AMD EPYC, Intel Xeon).", "relaxation of the lowest candidates by B3LYP-D4 in C-PCM water, in PySCF, 5 runs (27 atoms): 394 to 680 s each on 16 vCPUs (AMD EPYC, Intel Xeon).", "vibrations by B3LYP-D4 in C-PCM water, in PySCF, 10 runs (27 atoms): 577 to 922 s each on 32 vCPUs (AMD EPYC, Intel Xeon).", "def2-TZVPD single points in PySCF, in four functionals in SMD water, and in ωB97M-V also in C-PCM and a vacuum, 14 runs (27 atoms): 559 to 929 s each on 8 vCPUs (AMD EPYC, Intel Xeon).", "search by a learned potential (OrbMol-v2) plus a model of solvation, 3 runs (11 to 16 atoms): 125 to 238 s each on 16 vCPUs (AMD EPYC).", "relaxation of the lowest candidates by B3LYP-D4 in C-PCM water, in PySCF (16 atoms): 223 s on 8 vCPUs (AMD EPYC).", "vibrations by B3LYP-D4 in C-PCM water, in PySCF (16 atoms): 286 s on 16 vCPUs (AMD EPYC).", "relaxation of the lowest candidates by B3LYP-D4 in C-PCM water, in PySCF, 8 runs (2 to 11 atoms): 12 to 117 s each on 4 vCPUs (AMD EPYC, Intel Xeon).", "vibrations by B3LYP-D4 in C-PCM water, in PySCF, 5 runs (2 to 11 atoms): 7 to 147 s each on 4 vCPUs (AMD EPYC, Intel Xeon).", "def2-TZVPD single points in PySCF, in four functionals in SMD water, and in ωB97M-V also in C-PCM and a vacuum, 6 runs (2 to 16 atoms): 11 to 407 s each on 4 vCPUs (AMD EPYC, Intel Xeon).", "search by a learned potential (OrbMol-v2) plus a model of solvation, 3 runs (2 to 10 atoms): 11 to 231 s each on 4 vCPUs (AMD EPYC)."]}